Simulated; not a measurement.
{"formula": "Sr2DyCu2GaO7", "space_group": "Ima2", "property": "relaxed structure and formation energy", "method": {"name": "r²SCAN", "program": "our DFT code", "known_error": "On compounds of trivalent lanthanides with 4f in the core in our tests, it missed measured volumes by 1.5% and five formation enthalpies by 0.1 eV per atom on average. Its competing phases and elements may have used any of our builds. Put on one zero, their energies agreed within 0.13 meV per atom in nine of ten, but about one magnetic run in fifty ended in another state."}, "notes": ["A learned potential took the relaxation's first steps, and DFT finished it. No distortion of lower symmetry was looked for, except any that an order of spins or orbitals brings, so the crystal may be unstable against one.", "The hull is built from a list of measured and predicted phases of these elements, in the same method. Most of those were relaxed by a learned potential and then loosely by DFT, which in a few left the potential's cell as it was.", "A label such as O1 counts that element's sites, in the structure's order.", "Our list of phases has no other structure of this formula, so none was compared.", "Dy is calculated as trivalent, with its 4f electrons held in the core, so their moment and levels are left out. Its PAW file is pslibrary's, regenerated with an added f projector that was set by agreement with VASP.", "Holding 4f in the core leaves false steps in formation energy from one lanthanide to the next. In our tests against measurement, and relative to La₂O₃, the sesquioxides in plain r²SCAN are bound too weakly by 0.4 eV for each Pr, 0.25 for Nd and 0.1 for Sm, and too strongly by up to 0.1 for Tb to Er and 0.2 for Tm. Gd's and Lu's, with 4f in the valence, are 0.15 and 0.2 too weak on that scale. The steps are smaller in alloys. The energy above the hull mostly cancels these steps. A frozen 4f shell overstates the lanthanides' contraction. In our r²SCAN tests against measured cells, insulators' volumes were typically 2% too large with Pr or Nd and 1 to 2% too small with Dy to Tm, against 0.5% too large with Y, La or Lu.", "A non-collinear magnetic order, of which none was calculated, may be lower.", "r²SCAN can choose the wrong magnetic order, or give one to a crystal that really has none."], "caution": "Some of these results are doubtful; see the notes after them.", "values": {"formation_energy_eV_per_atom": -2.376, "energy_above_hull_meV_per_atom": 0, "band_gap_eV": 0.47, "gap_is_direct": false, "least_direct_gap_eV": 1.23, "density_g_per_cm3": 6.41, "volume_Å3_per_atom": 12.89, "magnetic_order_without_4f_moments": "antiferromagnetic", "kind_of_order_is_decided_in_this_method": true, "net_moment_without_4f_moments_μB_per_formula_unit": 0.0, "dimensions_of_bonding": 3, "is_polar": true, "nearest_neighbours_Å": {"Ga–O": 1.83, "Cu–O": 1.92, "Dy–O": 2.36, "Sr–O": 2.45}, "neighbours": {"Sr": "9 O at 2.45 to 3.09 Å", "Dy": "8 O at 2.36 to 2.43 Å [DyO₈ cube]", "Cu": "5 O (2 at 1.92, 2 at 1.93 and 1 at 2.42 Å) [CuO₅ square pyramid]", "Ga": "4 O (2 at 1.83, 1 at 1.89 and 1 at 1.90 Å) [GaO₄, with angles of 103, 107 and 135°]", "O1": "2 Ga at 1.89 and 1.90 Å (123° apart) and 2 Sr at 2.45 Å", "O2 and O3": "2 Cu at 1.92 to 1.93 Å (168 to 171° apart), 2 Dy at 2.36 to 2.43 Å and 2 Sr at 2.74 to 2.82 Å", "O4": "1 Ga at 1.83 Å, 1 Cu at 2.42 Å and 4 Sr at 2.49 to 3.09 Å"}, "shortest_distances_of_other_pairs_Å": {"Dy–Cu": 3.13, "Sr–Cu": 3.22, "Cu–Cu": 3.25, "Ga–Ga": 3.33, "Sr–Ga": 3.33, "Sr–Dy": 3.45, "Sr–Sr": 3.71, "Dy–Dy": 3.83}, "lowest_mixture_of_other_formulas": [{"formula": "SrCuO2", "space_group": "Cmcm", "share_of_atoms": 0.462, "formation_energy_eV_per_atom": -1.941, "structure_is_from": "the Materials Project"}, {"formula": "Dy3GaO6", "space_group": "Cmc2_1", "share_of_atoms": 0.256, "formation_energy_eV_per_atom": -3.486, "structure_is_from": "the Materials Project"}, {"formula": "Sr3Ga4O9", "space_group": "P-1", "share_of_atoms": 0.205, "formation_energy_eV_per_atom": -2.548, "structure_is_from": "the Materials Project"}, {"formula": "CuO", "space_group": "C2/c", "share_of_atoms": 0.077, "formation_energy_eV_per_atom": -0.771, "structure_is_from": "the Materials Project"}], "energy_above_that_mixture_meV_per_atom": -5}, "structure": {"cell": {"a": 22.895, "b": 5.457, "c": 5.366}, "sites": [["Sr", "8c", 0.1507, 0.0151, 0], ["Dy", "4a", 0, 0, 0.0025], ["Cu", "8c", 0.0709, 0.5007, 0.0029], ["Ga", "4b", 0.25, 0.5699, 0.9598], ["O", "4b", 0.25, 0.6165, 0.6093], ["O", "8c", 0.0618, 0.2462, 0.2494], ["O", "8c", 0.0641, 0.753, 0.7561], ["O", "8c", 0.176, 0.0411, 0.5239]], "relaxed_in": "r²SCAN", "before_relaxation": {"source": "a calculated one from the Materials Project", "space_group": "Ima2", "cell": {"a": 23.169, "b": 5.518, "c": 5.415}, "sites": [["Sr", "8c", 0.1512, 0.0153, 0], ["Dy", "4a", 0, 0, 0.0025], ["Cu", "8c", 0.0715, 0.5006, 0.0026], ["Ga", "4b", 0.25, 0.5683, 0.9611], ["O", "4b", 0.25, 0.6166, 0.6092], ["O", "8c", 0.0611, 0.2489, 0.252], ["O", "8c", 0.0649, 0.7495, 0.7525], ["O", "8c", 0.1762, 0.0446, 0.5258]]}}, "notes_on_the_results": {"notes": ["Through its 9 O, Sr shares faces with 4 Sr, 1 Dy and 4 Cu, edges with 2 Ga, and corners with 5 Sr, 4 Dy and 2 Ga. Through its 8 O, Dy shares faces with 2 Sr, edges with 4 Dy and 8 Cu, and corners with 8 Sr. Through its 5 O, Cu shares faces with 4 Sr, edges with 4 Dy, and corners with 4 Cu (Cu–O–Cu 168 to 171°) and 1 Ga. Through its 4 O, Ga shares edges with 4 Sr, and corners with 4 Sr, 2 Cu and 2 Ga (Ga–O–Ga 123°).", "The formation energy is relative to fcc Sr (ferromagnetic in r²SCAN, unlike the real metal; the moments lower that metal by about 8 meV per Sr atom), hcp Dy (taken without spin, though weak 5d moments would lower that metal by about 20 meV per atom in r²SCAN with 4f frozen), fcc Cu, α-Ga and O₂ molecules.", "The relaxed crystal is itself among the listed phases, one from the Materials Project, and the Materials Project or the COD lists a sample in its space group.", "The band gap is indirect, from the zone-boundary point k = (0.5, 0.5, 0) to the zone-boundary point k = (0, 0.5, 0.5). The least direct gap lies at the zone-boundary point k = (0, 0.5, 0.5). Here k is in the reciprocal axes of the conventional cell.", "Without a U, the gap in r²SCAN of a compound with moments on an open d shell can be several times too narrow."]}, "run_times": {"relaxation_and_ground_state": ["The learned potential PET-OMat, first guess at the structure, which DFT may not use (26 atoms): 10 s on 4 vCPUs (AMD EPYC).", "Our DFT code, r²SCAN single point, 4 runs (26 atoms): from 28 s (72 k-points, light settings) to 48 s (25 k-points, spin-polarised) on 4 vCPUs (AMD EPYC), summing to 2.7 min.", "Our DFT code, r²SCAN single point, 15 runs (spin-polarised): from 22 s (26 atoms, 72 k-points, light settings) to 94 s (26 atoms, 243 k-points) on 16 vCPUs (AMD EPYC), summing to 14 min.", "Our DFT code, r²SCAN relaxation, 4 runs (26 atoms, spin-polarised): from 62 s (64 k-points, 7 steps) to 95 s (147 k-points, 6 steps) on 16 vCPUs (AMD EPYC), summing to 5.5 min.", "Our DFT code, r²SCAN single point (26 atoms, 72 k-points, spin-polarised, light settings): 3.5 min on 16 vCPUs (AMD EPYC).", "Our DFT code, r²SCAN single point with band energies, 6 runs (26 atoms, 147 k-points, spin-polarised): from 54 s (bands at 10 k-points) to 2.1 min (bands at 155 k-points) on 16 vCPUs (AMD EPYC), summing to 8.3 min.", "Together these used 8.5 vCPU-hours."]}}